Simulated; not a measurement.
{"material": "amorphous Ta₈₂Ti₁₈ oxide", "family": "amorphous high-κ oxides", "design": {"base": "Ta", "second": "Ti", "second_percent": 18, "third": null, "third_percent": 0, "fourth": null, "fourth_percent": 0, "nitrogen": 0}, "nominal_atomic_percent": {"O": 70.67, "Ta": 24.05, "Ti": 5.28}, "method": "One cell of this glass, which learned potentials quenched from the melt and DFT then relaxed. One cell's values scatter about the glass's. Springs kept the hot anions from pairing. So fast a quench leaves more disorder than a real glass has, and the composition may really crystallise or unmix. VASP then calculated the cells in r²SCAN+rVV10 at one k-point, without spin. A cell counts as relaxed if no force is over 0.15 eV/Å. A learned potential proposes how the ions follow a strain or a field, and directions in which it slides are pinned. That can leave one cell's modulus a fifth too high. The moduli are Voigt's averages, an upper bound. Neighbours are counted within 1.32 times the cation's usual distance to its three nearest anions, and their means are over the cations. The mean bond length averages each kind of bond's median. The formation energy is from the elements' crystals and molecules, whose runs had their own cutoff and k-meshes, with no correction. The electrons' responses are plain r²SCAN's. The spectrum is of independent electrons on a finer mesh, with the empty bands raised by HSE06's shift. Tauc's line is fitted where α is 30,000 to 200,000 per cm, and no gap is given where it ends well below the cells' lowest transitions. The index is at 633 nm, from ε∞ in a finite field, with that spectrum's dispersion.", "check_against_measurements": {"summary": "Against measurements on dense films and bulk glasses of oxides and oxynitrides, this method's mean error, and its root-mean-square error in a change, were: density 1% low and 5% (45 cases); Young's modulus 18% low and 21% (29 cases); index 1% high and 3% (34 cases); dielectric constant κ 3% low and 37% (76 cases); Tauc gap 13% low and 23% (31 cases, and 1 with no value). Over amorphous materials of all sorts, they were 1% high and 2% for 50 bond lengths, and 1% high and 13% for 53 coordination numbers. No formation energy or thermal conductivity was compared.", "properties": {"density": {"bar": "met", "least_change_taken_as_resolved": "12%"}, "Young's modulus": {"bar": "missed, with an error in a change of 21% (23% among films), against a bar of 11% and 64% for predicting no change", "least_change_taken_as_resolved": "26%"}, "refractive index": {"bar": "missed, with an error in a change of 4.1% among films, against a bar of 3.5% and 19% for predicting no change", "least_change_taken_as_resolved": "7%"}, "dielectric constant κ": {"bar": "missed, with an error in a change of 37% (45% among films), against a bar of 15% and 90% for predicting no change", "least_change_taken_as_resolved": "57%"}, "Tauc gap": {"bar": "missed, with an error in a change of 23%, against a bar of 9% and 39% for predicting no change", "least_change_taken_as_resolved": "26%"}, "mean bond length": {"bar": "missed, with an error in a change of 2.7% among films, against a bar of 2% and 22% for predicting no change", "least_change_taken_as_resolved": "4%"}, "mean coordination number": {"bar": "missed, with an error in a change of 13% (15% among films), against a bar of 10% and 69% for predicting no change", "least_change_taken_as_resolved": "17%"}}}, "atoms_in_the_cell": {"O": 70, "Ta": 24, "Ti": 5}, "density_g_per_cm3": 7.063, "youngs_modulus_gpa": 101.484, "mean_coordination": 5.517, "mean_bond_length_angstrom": 1.938, "formation_energy_ev_per_atom": -3.06, "static_dielectric_constant": 20.268, "refractive_index": 2.156, "tauc_gap_ev": 4.416, "bulk_modulus_gpa": 69.788, "shear_modulus_gpa": 40.347, "electronic_dielectric_constant": 4.445, "hse06_gap_between_levels_at_gamma_ev": 4.471, "failures": [], "structure_from_the_learned_potential": {"cubic_cell_side_angstrom": 11.05, "positions_angstrom": {"O": [[7.475, 5.197, 4.809], [3.117, 5.894, 10.871], [8.113, 3.616, 2.554], [8.415, 4.212, 10.149], [4.151, 9.248, 4.867], [10.53, 8.416, 0.815], [3.273, 6.754, 5.035], [1.066, 8.887, 10.089], [4.737, 1.529, 6.929], [9.974, 10.152, 9.76], [9.909, 4.767, 4.094], [10.126, 4.387, 6.737], [10.332, 4.917, 1.388], [8.513, 8.097, 10.002], [6.992, 3.226, 6.528], [9.448, 1.77, 3.388], [1.596, 5.484, 3.84], [3.703, 4.462, 8.654], [3.683, 9.809, 7.522], [4.746, 10.642, 1.767], [10.082, 10.25, 6.221], [0.101, 6.619, 5.668], [5.833, 7.052, 10.702], [5.171, 8.029, 2.433], [3.292, 4.326, 2.37], [5.161, 4.416, 11.002], [5.506, 3.084, 3.115], [3.259, 1.399, 2.733], [1.892, 10.214, 1.361], [2.534, 8.064, 2.822], [7.903, 0.636, 8.422], [6.125, 5.122, 8.63], [3.493, 2.422, 10.902], [8.128, 5.866, 7.113], [7.851, 10.938, 0.056], [0.539, 0.262, 3.942], [5.239, 0.581, 4.465], [3.721, 8.638, 11.021], [6.908, 5.835, 1.82], [0.79, 2.855, 3.012], [4.563, 4.458, 6.019], [8.017, 8.381, 1.906], [4.095, 7.47, 8.645], [10.571, 5.942, 10.069], [6.074, 9.65, 9.433], [8.997, 10.112, 4.0], [6.173, 2.378, 8.864], [2.622, 0.566, 5.46], [2.208, 2.149, 8.048], [6.194, 10.573, 6.559], [6.99, 2.299, 0.482], [7.142, 0.754, 2.523], [10.99, 1.972, 5.941], [1.741, 4.35, 6.869], [9.069, 7.855, 5.598], [3.498, 10.984, 9.768], [8.097, 9.194, 7.583], [0.959, 0.887, 10.423], [9.759, 2.518, 0.786], [1.397, 8.728, 5.597], [10.768, 7.932, 8.117], [10.877, 8.05, 3.388], [5.07, 5.739, 3.715], [6.723, 8.712, 4.686], [8.119, 0.748, 5.761], [1.257, 3.873, 0.122], [2.79, 3.122, 4.898], [10.836, 3.18, 9.037], [10.037, 10.771, 1.502], [5.714, 6.821, 6.144]], "Ta": [[1.47, 7.35, 4.217], [5.104, 7.669, 4.555], [6.697, 4.556, 3.191], [3.485, 9.261, 1.659], [6.45, 5.134, 6.739], [10.109, 3.569, 2.647], [9.987, 0.782, 4.863], [6.662, 3.522, 10.21], [4.3, 9.322, 9.257], [10.318, 4.068, 10.637], [9.618, 9.122, 2.456], [4.578, 5.975, 9.644], [3.023, 4.134, 0.547], [5.317, 1.15, 2.796], [10.354, 7.781, 10.005], [7.876, 9.729, 5.809], [6.694, 1.467, 7.17], [1.931, 1.631, 3.949], [8.097, 10.04, 9.393], [4.188, 10.837, 6.038], [10.744, 8.489, 6.383], [0.411, 10.285, 0.086], [3.36, 4.864, 4.269], [9.417, 5.713, 5.663]], "Ti": [[6.512, 7.467, 1.268], [3.316, 3.517, 7.193], [2.531, 1.432, 9.723], [8.34, 1.161, 1.215], [0.379, 3.223, 7.308]]}}, "structure_relaxed_by_dft": {"cubic_cell_side_angstrom": 11.026, "positions_angstrom": {"O": [[7.453, 5.201, 4.81], [3.08, 5.878, 10.835], [8.095, 3.615, 2.56], [8.381, 4.188, 10.126], [4.137, 9.245, 4.812], [10.525, 8.386, 0.834], [3.277, 6.74, 5.036], [1.086, 8.871, 10.086], [4.718, 1.544, 6.898], [9.958, 10.121, 9.758], [9.879, 4.787, 4.069], [10.112, 4.365, 6.688], [10.313, 4.925, 1.366], [8.48, 8.085, 10.004], [6.991, 3.232, 6.525], [9.429, 1.749, 3.332], [1.581, 5.447, 3.871], [3.702, 4.408, 8.653], [3.681, 9.796, 7.496], [4.75, 10.603, 1.76], [10.069, 10.247, 6.196], [0.108, 6.612, 5.67], [5.813, 7.045, 10.671], [5.159, 7.992, 2.424], [3.276, 4.324, 2.375], [5.129, 4.42, 11.003], [5.481, 3.088, 3.111], [3.245, 1.397, 2.71], [1.892, 10.203, 1.381], [2.513, 8.002, 2.798], [7.891, 0.635, 8.412], [6.107, 5.115, 8.629], [3.521, 2.399, 10.9], [8.121, 5.869, 7.114], [7.835, 10.92, 0.07], [0.536, 0.23, 3.902], [5.221, 0.607, 4.443], [3.703, 8.607, 11.005], [6.89, 5.822, 1.795], [0.788, 2.849, 3.007], [4.568, 4.444, 6.012], [8.005, 8.361, 1.919], [4.061, 7.447, 8.609], [10.553, 5.925, 10.025], [6.056, 9.637, 9.41], [8.969, 10.102, 3.994], [6.137, 2.356, 8.855], [2.595, 0.551, 5.454], [2.198, 2.128, 8.021], [6.185, 10.558, 6.537], [6.942, 2.303, 0.519], [7.136, 0.74, 2.544], [11.02, 1.979, 5.869], [1.761, 4.341, 6.85], [9.055, 7.852, 5.568], [3.466, 10.955, 9.755], [8.105, 9.176, 7.566], [0.95, 0.918, 10.415], [9.731, 2.52, 0.775], [1.424, 8.708, 5.613], [10.757, 7.94, 8.117], [10.861, 8.047, 3.424], [5.063, 5.736, 3.715], [6.711, 8.683, 4.671], [8.111, 0.764, 5.749], [1.247, 3.835, 0.097], [2.8, 3.095, 4.896], [10.804, 3.172, 8.987], [10.021, 10.749, 1.498], [5.695, 6.816, 6.145]], "Ta": [[1.478, 7.321, 4.235], [5.096, 7.651, 4.536], [6.672, 4.555, 3.185], [3.476, 9.225, 1.673], [6.434, 5.134, 6.733], [10.086, 3.578, 2.631], [9.974, 0.777, 4.827], [6.627, 3.513, 10.196], [4.274, 9.293, 9.237], [10.291, 4.062, 10.594], [9.612, 9.099, 2.455], [4.558, 5.968, 9.63], [3.014, 4.117, 0.547], [5.302, 1.155, 2.758], [10.34, 7.775, 9.997], [7.873, 9.712, 5.791], [6.688, 1.466, 7.152], [1.919, 1.617, 3.944], [8.068, 10.011, 9.387], [4.181, 10.818, 6.006], [10.736, 8.483, 6.378], [0.421, 10.285, 0.095], [3.353, 4.841, 4.273], [9.385, 5.722, 5.65]], "Ti": [[6.505, 7.46, 1.256], [3.334, 3.47, 7.187], [2.527, 1.442, 9.714], [8.325, 1.166, 1.24], [0.392, 3.227, 7.265]]}}, "run_times": ["melt and quench on the learned potential PET-MAD-S 1.6 (with VASP's single points, to correct its pressure), 6 runs (99 to 102 atoms): 5,666 to 8,362 s each on 4 vCPUs (AMD EPYC).", "r²SCAN+rVV10 relaxation in VASP, 6 runs (99 to 102 atoms): 467 to 5,455 s each on 16 vCPUs (AMD EPYC, Intel Xeon).", "r²SCAN response to a field in VASP, 4 runs (99 to 102 atoms): 1,741 to 4,110 s each on 16 vCPUs (AMD EPYC, Intel Xeon).", "r²SCAN+rVV10 force constants in VASP, 4 runs (99 to 102 atoms): 860 to 1,206 s each on 16 vCPUs (AMD EPYC).", "r²SCAN+rVV10 elastic constants in VASP, 6 runs (99 to 102 atoms): 1,045 to 1,786 s each on 16 vCPUs (AMD EPYC, Intel Xeon).", "HSE06 levels in VASP, 4 runs (99 to 102 atoms): 254 to 661 s each on 16 vCPUs (AMD EPYC).", "r²SCAN optical spectrum in VASP, 4 runs (99 to 102 atoms): 597 to 875 s each on 16 vCPUs (AMD EPYC, Intel Xeon)."]}